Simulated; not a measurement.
{"formula": "NbO2", "space_group": "Pbca", "property": "Bader charges", "method": {"name": "r²SCAN, with Bader's analysis of the density", "program": "our DFT code", "known_error": "In our tests on over 100 crystals, our DFT code's and VASP's mean charges of an element differed by 0.01 e in the median, and by about 0.3 e at most, in perchlorates, where our DFT code's match a calculation with all the electrons."}, "notes": ["Sites are numbered by element in the order of the structure's list, and are given only where an element's atoms differ by 0.05 e or more.", "A Bader charge is not an oxidation state: in a salt it's usually smaller, and in an alloy it also counts how the atoms share the space.", "Our own script averages the atoms' charges, and gives any maximum of the density on a bond between two like atoms of a non-metal or metalloid to those atoms.", "Electrons between the atoms, as in an electride, count as an atom's unless the density has a maximum there.", "The remaining notes are on the crystal's structure and ground state.", "Without a U, r²SCAN can turn an insulating oxide or halide with moments into a metal.", "r²SCAN can give a metal moments that are too large, or that the real one lacks, and can choose the wrong order."], "caution": "The crystal's structure or ground state is in some doubt; see the notes after the results.", "values": {"mean_charges_e": {"Nb": 2.5, "O": -1.25}, "charges_of_unlike_sites_e": {"O1": -1.21, "O2": -1.29}, "mean_basin_volumes_Å3": {"Nb": 10.2, "O": 11.3}}, "structure": {"cell": {"a": 4.987, "b": 5.348, "c": 9.832}, "sites": [["Nb", "8c", 0.055, 0.1475, 0.1415], ["O", "8c", 0.1827, 0.6515, 0.5302], ["O", "8c", 0.2437, 0.6011, 0.7821]], "relaxed_in": "r²SCAN", "starting_structure": "a calculated one from the Materials Project"}, "ground_state": {"method": "r²SCAN", "program": "our DFT code", "energy_above_hull_meV_per_atom": 53, "magnetic_order": "antiferromagnetic", "kind_of_order_is_decided_in_this_method": false}, "notes_on_the_results": {"notes": ["The remaining notes are on the crystal's structure and ground state.", "The crystal lies 53 meV per atom above another structure of this formula, one from the Materials Project in space group I4_1/a.", "The magnetic order is undecided, since the lowest states are too close to rank with confidence."]}, "run_times": {"this_property": ["Our DFT code, r²SCAN single point with Bader charges (24 atoms, 392 k-points, spin-polarised): 97 s on 16 vCPUs (AMD EPYC)."]}}